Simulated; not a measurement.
{"formula": "TaRhCuGa", "space_group": "F-43m", "property": "orbital make-up of the electronic states", "method": {"name": "r²SCAN, with Löwdin's projections of the states", "program": "our DFT code", "known_error": "In our tests on 61 crystals, our DFT code and VASP agreed within 0.05 eV on a centre and 1 point on a share nine times in ten, but another choice of orbitals often changes a share by 10 to 60% of itself, and typically moves a centre by 0.1 eV, or by 0.3 for an early metal's d and 0.7 for a metal's p."}, "notes": ["Our DFT code projects the states on free atoms' orbitals, made orthogonal by Löwdin's method, and our own script averages over energy, so counts and shares are approximate.", "A shell's centre is the mean energy of the middle 80% of its filled states, over all its element's atoms, and its marks are the means around their 10% and 90% points. Its count includes its share of the bonds, so a formally empty shell has one too.", "Energies are from the valence-band top, and states are counted down to −12 eV, or −17 for Ta 5d, Ga 4s and Ga 4p. A shell may have gaps between its marks, so its centre is a mean and needn't be a level. Weight in a distant band can pull a mark far out, and the centre too.", "The shares of the highest filled and the lowest empty state are means over any states that are degenerate with them. Those within 0.3 eV can differ, since a flatter band nearby can outweigh that state.", "The rest of the states lies in shells that aren't named, such as most elements' outer s, or in no orbital, as between the atoms. Most metals' empty p shells aren't projected on, so their neighbours' counts and shares take in part of that weight.", "These states are calculated without spin–orbit coupling, which would split Ta 5d, and could mix or swap the make-up of the band edges.", "The remaining notes are on the crystal's structure and ground state.", "In an intermetallic compound, boride, carbide or silicide of a transition metal, the gap in r²SCAN can be too wide as well as too narrow."], "values": {"filled_shells": {"Ta 5d": {"electrons_per_atom": 4.0, "centre_eV": -2.92, "lower_mark_eV": -6.0, "upper_mark_eV": -0.4}, "Rh 4d": {"electrons_per_atom": 8.3, "centre_eV": -3.32, "lower_mark_eV": -5.2, "upper_mark_eV": -1.4}, "Cu 3d": {"electrons_per_atom": 9.7, "centre_eV": -3.47, "lower_mark_eV": -4.5, "upper_mark_eV": -1.9}, "Ga 4s": {"electrons_per_atom": 1.1, "centre_eV": -7.68, "lower_mark_eV": -9.3, "upper_mark_eV": -2.9}, "Ga 4p": {"electrons_per_atom": 2.6, "centre_eV": -3.72, "lower_mark_eV": -6.5, "upper_mark_eV": -0.7}}, "shares_within_0.3_eV_of_the_valence_band_top_percent": {"Ta 5d": 50, "Cu 3d": 16, "Rh 4d": 16, "Ga 4p": 13, "the rest": 4}, "shares_within_0.3_eV_of_the_conduction_band_bottom_percent": {"Rh 4d": 49, "Ta 5d": 29, "Ga 4p": 9, "Ga 4s": 1, "Cu 3d": 1, "the rest": 12}, "shares_of_the_highest_filled_state_percent": {"Ta 5d": 66, "Cu 3d": 21, "Ga 4p": 9, "Rh 4d": 1, "the rest": 3}, "shares_of_the_lowest_empty_state_percent": {"Rh 4d": 60, "Ta 5d": 24, "Ga 4p": 3, "the rest": 13}}, "structure": {"cell": {"a": 6.124}, "sites": [["Ta", "4a", 0, 0, 0], ["Rh", "4c", 0.25, 0.25, 0.25], ["Cu", "4d", 0.75, 0.75, 0.75], ["Ga", "4b", 0.5, 0.5, 0.5]], "relaxed_in": "r²SCAN", "starting_structure": "a calculated one from the Open Quantum Materials Database"}, "ground_state": {"method": "r²SCAN", "program": "our DFT code", "energy_above_hull_meV_per_atom": 100, "magnetic_order": "none"}, "notes_on_the_results": {"notes": ["The remaining notes are on the crystal's structure and ground state.", "Spin–orbit coupling takes the ground state's density of states at the Fermi level from 0.00 to 0.05 per eV per atom."]}, "run_times": {"this_property": ["Our DFT code, r²SCAN single point with density of states (4 atoms, 8×8×8 k-mesh, 16×16×16 k-mesh for the density of states): 11 s on 4 vCPUs (AMD EPYC)."]}}